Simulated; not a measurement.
{"formula": "YPt4", "space_group": "Imma", "property": "Bader charges", "method": {"name": "r²SCAN, with Bader's analysis of the density", "program": "our DFT code", "known_error": "In our tests on over 100 crystals, our DFT code's and VASP's mean charges of an element differed by 0.01 e in the median, and by about 0.3 e at most, in perchlorates, where our DFT code's match a calculation with all the electrons."}, "notes": ["Sites are numbered by element in the order of the structure's list, and are given only where an element's atoms differ by 0.05 e or more.", "A Bader charge is not an oxidation state: in a salt it's usually smaller, and in an alloy it also counts how the atoms share the space.", "Our own script averages the atoms' charges, and gives any maximum of the density on a bond between two like atoms of a non-metal or metalloid to those atoms.", "Electrons between the atoms, as in an electride, count as an atom's unless the density has a maximum there.", "The values leave out spin–orbit coupling."], "caution": "The crystal's structure or ground state is in some doubt; see the notes after the results.", "structure": {"cell": {"a": 4.283, "b": 5.756, "c": 13.907}, "sites": [["Y", "4e", 0, 0.25, 0.3931], ["Pt", "4a", 0, 0, 0], ["Pt", "4e", 0, 0.25, 0.6075], ["Pt", "8h", 0, 0.0169, 0.8055]], "relaxed_in": "r²SCAN", "starting_structure": "a calculated one from the Alexandria database"}, "values": {"mean_charges_e": {"Y": 1.84, "Pt": -0.46}, "charges_of_unlike_sites_e": {"Pt1": -0.53, "Pt2": -0.46, "Pt3": -0.43}, "mean_basin_volumes_Å3": {"Y": 12.5, "Pt": 18.3}}, "ground_state": {"method": "r²SCAN", "program": "our DFT code", "energy_above_hull_meV_per_atom": 37, "magnetic_order": "none"}, "notes_on_the_results": {"notes": ["The remaining notes are on the crystal's structure and ground state.", "Another structure of this formula, one built by analogy in space group C2/m, lies 35 meV per atom below the crystal."]}, "run_times": {"this_property": ["Our DFT code, r²SCAN single point with Bader charges (10 atoms, 540 k-points): 42 s on 4 vCPUs (AMD EPYC)."]}}